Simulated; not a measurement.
{"formula": "Mg2SnN", "space_group": "P6_3/mmc", "property": "orbital make-up of the electronic states", "method": {"name": "r²SCAN, with Löwdin's projections of the states", "program": "our DFT code", "known_error": "In our tests on 61 crystals, our DFT code and VASP agreed within 0.05 eV on a centre and 1 point on a share nine times in ten, but another choice of orbitals often changes a share by 10 to 60% of itself, and typically moves a centre by 0.1 eV, or by 0.3 for an early metal's d and 0.7 for a metal's p."}, "notes": ["Our DFT code projects the states on free atoms' orbitals, made orthogonal by Löwdin's method, and our own script averages over energy, so counts and shares are approximate.", "A shell's centre is the mean energy of the middle 80% of its filled states, over all its element's atoms, and its marks are the means around their 10% and 90% points. Its count includes its share of the bonds, so a formally empty shell has one too.", "What a shell has below the lowest energy that is counted, as in the 2s bands of N, O and F, is left out, so its count can be short.", "Energies are from the Fermi level, and states are counted down to −12 eV, or −17 for Sn 5s. A shell may have gaps between its marks, so its centre is a mean and needn't be a level. Weight in a distant band can pull a mark far out, and the centre too.", "Densities of states are of both spins, and are converged to about 5%, except beside narrow peaks and in dips. Those at the Fermi level are averaged over about 0.1 eV, so beside a steep edge they take in its tail.", "The rest of the states lies in shells that aren't named, such as most elements' outer s, or in no orbital, as between the atoms. Most metals' empty p shells aren't projected on, so their neighbours' counts and shares take in part of that weight.", "These states are calculated without spin–orbit coupling, which would split Sn 5p."], "values": {"filled_shells": {"Sn 5s": {"electrons_per_atom": 1.7, "centre_eV": -6.73, "lower_mark_eV": -9.8, "upper_mark_eV": -2.2}, "Sn 5p": {"electrons_per_atom": 2.9, "centre_eV": -2.64, "lower_mark_eV": -7.4, "upper_mark_eV": -0.3}, "N 2p": {"electrons_per_atom": 5.1, "centre_eV": -2.43, "lower_mark_eV": -4.3, "upper_mark_eV": -1.0}}, "states_at_the_fermi_level_per_eV_per_atom": 0.24, "mean_states_per_eV_per_atom_in_ranges_from_the_fermi_level": {"−1.5 to 0 eV": 0.45, "−0.3 to 0 eV": 0.35, "0 to 0.3 eV": 0.23, "0 to 1.5 eV": 0.15}, "shares_at_the_fermi_level_percent": {"Sn 5p": 73, "N 2p": 10, "Sn 5s": 6, "the rest": 11}, "states_at_the_fermi_level_per_eV_per_atom_of_its_element": {"Sn 5s": 0.06, "Sn 5p": 0.69, "N 2p": 0.095}}, "structure": {"cell": {"a": 3.225, "c": 15.002}, "sites": [["Mg", "4f", "1/3", "2/3", 0.5679], ["Sn", "2c", "1/3", "2/3", 0.25], ["N", "2a", 0, 0, 0]], "relaxed_in": "r²SCAN", "starting_structure": "a calculated one, made by putting other elements into a structure from the Materials Project or the Crystallography Open Database and relaxing it with the learned potential PET-OMat"}, "ground_state": {"method": "r²SCAN", "program": "our DFT code", "energy_above_hull_meV_per_atom": 58, "magnetic_order": "none"}, "notes_on_the_results": {"notes": ["Within 1.5 eV of the Fermi level the density of states, per eV and atom and averaged over about 0.1 eV, is highest (0.66) at the lower end of that range. Within 1.5 eV of the Fermi level it is lowest (0.092) at +1.20 eV."]}, "run_times": {"this_property": ["Our DFT code, r²SCAN single point with density of states (8 atoms, 507 k-points, 2,645-point k-mesh for the density of states): 24 s on 4 vCPUs (AMD EPYC)."]}}